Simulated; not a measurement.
{"formula": "LaAgF4", "space_group": "P4/mmm", "property": "lattice thermal conductivity", "of": {"temperature_K": 300}, "method": {"name": "harmonic phonons by finite displacements in r²SCAN", "program": "Our DFT code for the forces and phonopy 4.13 for the interpolation, with our own scripts for the force constants and sums", "known_error": "In our tests of r²SCAN, 11 of 136 crystals with a measured structure had an imaginary mode, and in 7 crystals whose lowest mode was at 20i to 73i cm⁻¹, VASP's lay within 9 cm⁻¹ of it."}, "notes": ["The remaining notes are on the crystal's structure and ground state.", "r²SCAN puts Cu's and Ag's filled d levels too high, so such a compound's gap is typically 1 to 2 eV too narrow, and can close."], "caution": "Some of these results are doubtful; see the notes after them.", "structure": {"cell": {"a": 4.069, "c": 5.776}, "sites": [["Ag", "1a", 0, 0, 0], ["La", "1d", 0.5, 0.5, 0.5], ["F", "4i", 0, 0.5, 0.2694]], "relaxed_in": "r²SCAN", "starting_structure": "a calculated one, made by putting other elements into a structure from the Materials Project or the Crystallography Open Database and relaxing it with the learned potential PET-OMat"}, "values": {"conductivity_W_per_m_K": null}, "ground_state": {"method": "r²SCAN", "program": "our DFT code", "energy_above_hull_meV_per_atom": 58, "magnetic_order": "none"}, "notes_on_the_results": {"notes": ["No conductivity was calculated, since the Boltzmann equation needs every phonon to be real.", "There are imaginary modes at 2 of the 10 wavevectors that were calculated. The lowest calculated mode is 24i cm⁻¹ at M. It has 100% of its kinetic energy on F, and moves the atoms mostly perpendicular to c. F moves furthest. So the crystal would probably distort at 0 K, unless zero-point motion prevents it. Heat can make such a structure stable, which harmonic phonons can't show."]}, "run_times": {"this_property": ["Our DFT code, r²SCAN single point, 20 runs: from 7 s (6 atoms, 256 k-points) to 39 s (12 atoms, 128 k-points) on 4 vCPUs (AMD EPYC), summing to 9.0 min.", "Our DFT code, r²SCAN single point, 17 runs (24 atoms, 64 k-points): 16 to 28 s each on 16 vCPUs, summing to 6.1 min.", "Our DFT code, r²SCAN DFPT permittivity and Born charges with their ground state (6 atoms, 96 k-points, further k-points of its own for the field's response): 18 s on 4 vCPUs (AMD EPYC).", "phonopy, phonon spectrum and thermal properties from given force constants (6 atoms): 2 s on 4 vCPUs (Intel Xeon).", "phonopy, phonon density of states from given force constants (6 atoms): 1 s on 4 vCPUs (Intel Xeon).", "Together these used 2.2 vCPU-hours."]}}